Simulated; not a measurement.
{"formula": "SmAsO4", "space_group": "I4_1/amd", "property": "refractive index and optical absorption", "method": {"name": "r²SCAN by independent particles, moved to HSE06's gap, without excitons, local fields, phonons or spin–orbit coupling", "program": "our DFT code"}, "notes": ["The 4f electrons of Sm are held in the core, so every transition from or to them is missing, and the real crystal can absorb light below these onsets.", "The onsets share the error of HSE06's gap. In our tests on 19 crystals other than halides to which it gave over 6 eV, HSE06 missed the measured gap, mostly an edge of absorption, by 0.65 eV on average, and was usually too narrow.", "The remaining notes are on the crystal's structure and ground state.", "Sm is calculated as trivalent, with its 4f electrons held in the core, so their moment and levels are left out. Its PAW file is pslibrary's, regenerated with an added f projector that was set by agreement with VASP.", "The gap in r²SCAN is usually too narrow, but the 4f levels that are left out, above all Pr's and Tb's, can really lie inside a wide gap, and make the real one narrower still."], "values": {"refractive_index_at_long_wavelengths": 1.79, "electronic_permittivity": 3.21, "refractive_index_at_589_nm": 1.81, "refractive_index_at_589_nm_by_polarisation": {"across c": 1.78, "along c": 1.87}, "birefringence_at_long_wavelengths": 0.084, "birefringence_at_589_nm": 0.087, "abbe_number": 56, "onset_of_direct_absorption_at_1_per_μm_eV": 6.39, "onset_above_band_gap_eV": 0.31, "onset_of_direct_absorption_at_10_per_μm_eV": 7.19, "direct_absorption_at_589_nm_per_μm": 0, "efficiency_of_an_ideal_solar_cell_0.5_μm_thick_by_direct_absorption_percent": 0.0}, "structure": {"origin_choice": 2, "cell": {"a": 7.204, "c": 6.389}, "sites": [["Sm", "4a", 0, 0.75, 0.125], ["As", "4b", 0, 0.25, 0.375], ["O", "16h", 0, 0.0706, 0.2048]], "relaxed_in": "r²SCAN", "starting_structure": "a calculated one from the Materials Project"}, "ground_state": {"method": "r²SCAN", "program": "our DFT code", "energy_above_hull_meV_per_atom": 0, "magnetic_order_without_4f_moments": "none"}, "notes_on_the_results": {"notes": ["Every transition is moved up by 1.23 eV, which makes the least direct gap 6.09 eV, as in HSE06. That is also its band gap.", "The transition across r²SCAN's least direct gap, at Γ, is forbidden or nearly so: its Kane energy 2|p|²/m is under 0.01 eV. The first transition at that point whose mean Kane energy is 1 eV or more lies 0.28 eV higher.", "Direct absorption that is under 1 per μm, but can still matter in a thick piece, begins at the least direct gap of 6.09 eV.", "Some polarisation reaches 1 per μm at 6.38 eV, and at 6.56 eV all of them do, a spread of 0.19 eV. By axis, it is first reached at 6.38 eV across c and 6.56 eV along c.", "Up to 13 eV, the mean ε₂, smoothed, has peaks of 5.5 at 9.8 eV and 4.3 at 11.3 eV."], "on_the_method": {"known_error": "We have no test with 4f electrons held in the core, and in our tests on 54 other crystals with direct gaps over 1.2 eV, it missed the refractive index measured below the gap by 3% on average."}}, "run_times": {"this_property": ["Our DFT code, HSE06 single point with band energies (12 atoms, 3×3×3 k-mesh, bands at 7 k-points): 45 s on 16 vCPUs (AMD EPYC).", "Our DFT code, r²SCAN single point with independent-particle optics, 2 runs (12 atoms, 5×5×5 k-mesh): 8 s (1 k-point for the optics, 34 empty bands) and 45 s (47 empty bands) on 4 vCPUs (AMD EPYC).", "Together these used 16 vCPU-minutes."]}}